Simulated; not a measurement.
{"formula": "La2SnSb", "space_group": "Cmcm", "property": "Mössbauer parameters", "of": {"nucleus": "119Sn"}, "method": {"name": "r²SCAN+rVV10", "program": "dft", "known_error": "In our tests its isomer shifts missed 27 measured ones by 0.12 mm/s on average, and its splittings were typically a quarter off, and too large for tin(II)."}, "notes": ["The parameters are for atoms at rest. Velocities are for the γ ray of 23.87 keV. The splitting has the sign of eQVzz, for the excited level's tabulated quadrupole moment Q of −132 mb (Stone, IAEA, INDC(NDS)-0833, 2021).", "The isomer shift is against CaSnO₃ or SnO₂, from the density at the nucleus by a straight line that is fitted to the measured shifts of 27 sites. How well it ranks similar crystals hasn't been tested.", "Spin–orbit coupling is left out, which can move the gradients at and beside Sn and Sb. In our tests it moved some heavy elements' by next to nothing, and Bi's in Bi₂Se₃ by over half."], "values": {"sites": {"Sn": {"isomer_shift_mm_per_s": 2.0, "quadrupole_splitting_mm_per_s": 1.57, "Vzz_1e21_V_per_m2": -19.0, "asymmetry": 0.04, "Vzz_axis": "along a"}}}, "structure": {"cell": {"a": 4.729, "b": 25.18, "c": 4.504}, "sites": [["La", "4c", 0, 0.0637, 0.25], ["La", "4c", 0, 0.3156, 0.25], ["Sn", "4c", 0, 0.4575, 0.25], ["Sb", "4c", 0, 0.1882, 0.25]], "relaxed_in": "r²SCAN+rVV10", "starting_structure": "a calculated one from the Alexandria database"}, "ground_state": {"method": "r²SCAN+rVV10", "program": "dft", "energy_above_hull_meV_per_atom": 14, "magnetic_order": "none"}, "notes_on_the_results": {"notes": ["By Löwdin's projections, Sn's valence shell holds 1.40 s and 2.94 p electrons, of which the p orbital along the axis of Vzz holds 1.13 electrons, and the two across it 0.91 each on average. These counts move charge from anions to cations, so they compare only between sites with like neighbours, and to about 0.03 electron. In our tests such counts followed large changes of a gradient, but not always those of about 10%. In a few test crystals an s electron was worth about +3.6 mm/s of shift, and a p electron −0.4."]}, "run_times": {"this_property": ["r²SCAN+rVV10 single point with electric field gradients, 2 runs (8 atoms): 21 s (704 k-points) and 26 s (1,440 k-points) on 16 vCPUs (AMD EPYC).", "r²SCAN+rVV10 single point (8 atoms, 336 k-points): 17 s on 16 vCPUs (AMD EPYC).", "Together these used 17 vCPU-minutes."]}}